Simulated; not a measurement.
{"formula": "Pb2CdNpO6", "space_group": "P2_1/c", "property": "band gap", "method": {"name": "HSE06, without phonons or spin–orbit coupling", "program": "dft", "known_error": "We have no test on such magnets, and in our tests on four magnetic dioxides of actinides HSE06 missed the measured gap by 0.3 eV on average."}, "notes": ["Spin–orbit coupling, which is left out, splits a partly filled f shell, and may change this gap markedly.", "Coordinates of k are in the reciprocal axes of the conventional cell.", "The remaining notes are on the crystal's structure and ground state.", "A partly filled 5f shell has several states in r²SCAN, and a calculation can end in one that is up to 0.1 eV per atom above the lowest, with another gap and another ranking of the magnetic orders.", "The ground state's moments on neptunium are the spins alone, without the orbital moments that spin–orbit coupling brings. The real moments on neptunium, and their order, may be quite different, or they may vanish.", "r²SCAN puts the filled 5f levels of neptunium too high and the empty ones too low, so the real gap may be much wider than r²SCAN's, as it was by 1.5 to 2 eV in our tests of three dioxides.", "r²SCAN can choose the wrong magnetic order, or give one to a crystal that really has none."], "caution": "The crystal's structure or ground state is in some doubt; see the notes after the results.", "structure": {"cell": {"a": 5.852, "b": 6.077, "c": 10.352, "beta": 124.2}, "sites": [["Pb", "4e", 0.2472, 0.0467, 0.7358], ["Cd", "2a", 0, 0, 0], ["Np", "2d", 0.5, 0, 0.5], ["O", "4e", 0.1712, 0.1745, 0.4755], ["O", "4e", 0.2805, 0.7259, 0.4542], ["O", "4e", 0.3466, 0.0413, 0.2577]], "relaxed_in": "r²SCAN", "starting_structure": "a calculated one from the Alexandria database"}, "values": {"band_gap_eV": 3.31, "gap_type": "indirect", "valence_top_at": "zone-boundary point k = (0.5, 0.5, −0.5)", "conduction_bottom_at": "zone-boundary point k = (0.5, 0, 0)", "least_direct_gap_eV": 3.38, "least_direct_gap_at": "zone-boundary point k = (0.5, 0.5, −0.5)", "band_gap_with_spin_orbit_eV": null}, "ground_state": {"method": "r²SCAN", "program": "dft", "energy_above_hull_meV_per_atom": 3, "band_gap_eV": 2.06, "band_gap_with_spin_orbit_eV": 1.71, "magnetic_order": "antiferromagnetic", "kind_of_order_is_decided_in_this_method": false}, "notes_on_the_results": {"notes": ["HSE06 with spin–orbit coupling isn't set up here for magnets. The change that the coupling makes in r²SCAN would leave a gap of 2.97 eV, but what it does to this partly filled shell there needn't hold in HSE06.", "The remaining notes are on the crystal's structure and ground state.", "The magnetic order is undecided, since the lowest states are too close to rank with confidence.", "The gap depends on the order: in r²SCAN and on the same k-points, another state, with a net moment of 1.0 μB per formula unit, has a gap that is 0.13 eV narrower."]}, "run_times": {"this_property": ["HSE06 single point with band energies, 2 runs (20 atoms, 24 k-points, bands at 5 k-points, spin-polarised): 6.8 to 9.6 min each on 16 vCPUs (Intel Xeon).", "PBEsol+U single point, 2 runs (20 atoms, 8 k-points, spin-polarised): 24 to 27 s each on 4 vCPUs (Intel Xeon).", "PBEsol+U search for the lowest filling of the orbitals (20 atoms, 8 k-points, spin-polarised, light settings): 20 s on 4 vCPUs (Intel Xeon).", "Together these used 4.4 vCPU-hours."]}}